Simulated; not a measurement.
{"material": "amorphous Ti₀.₇Si₀.₃O₂ on GaN", "family": "amorphous insulators on GaN and silicon carbide", "design": {"channel": "GaN", "host": "Ti", "guest": "Si", "share": 0.3, "nitrogen": 0}, "what": "one periodic stack of amorphous Ti₀.₇Si₀.₃O₂ and GaN(0001), with two interfaces", "formula": "Ga120Ti26H18N120O83Si11", "method": "Quenched from the melt with the learned potential PET-MAD, and partly relaxed in r²SCAN with the channel's inner planes held. The barriers use this stack's line-up, HSE06 edges for the channel, and dielectric-dependent PBE0 edges for the vibrating glass. The channel is two mirrored halves, whose backs are capped with hydrogen and face each other across a gap.", "check_against_measurements": {"summary": "Barriers for holes were compared with 18 photoemission values from three groups, mostly of simple oxides on GaN. A change of insulator within one group's values was 0.63 eV off, against 1.03 eV for predicting no change, but among the metal oxides alone it was hardly better than predicting no change. Barriers for electrons failed the same check (1.6 eV off, no better than no change), and oxynitrides, the interface's own dipole and the other properties are unchecked.", "properties": {"barrier for holes": {"bar": "missed, with an error in a change of 0.63 eV, where 0.5 was allowed and predicting no change gives 1.03", "least_change_taken_as_resolved": "0.65 eV"}}, "failed": {"barrier for electrons": "an error in a change of 1.63 eV, against a bar of 0.50 and 1.60 for predicting no change"}}, "known_limit": "Against 12 measured cases on GaN and SiC, ten of this method's conduction edges were within about 0.8 eV, as often high as low. MgO's was about 3 eV too low, and that of an oxide of Al and Ti 1.5 eV too high. So a change in the barrier for electrons between insulators was no better than predicting none.", "caveats": ["By our own rule, a cell is partly crystallised if its cations' strongest Bragg peak is over half a perfect crystal's. Glassy ones have 0.15 to 0.4 of it, and some lie between.", "The hybrid's gaps of these glasses can miss those of real films by about 2 eV either way. Silica's is 9.9 eV against a measured 8.9 (Afanas'ev and Stesmans, 2000), and MgO's barriers on GaN are 2.3 eV for holes and 0.1 for electrons, against a measured 1.2 and 2.8 (Supardan and colleagues, 2019)."], "against_photoemission": "This very pair wasn't compared. In the check's TiO₂ on GaN, the insulator's conduction edge over the channel's valence edge is 0.53 eV above one group's measured value, and the barrier for holes is 0.34 eV above one group's measured value. This design may miss by another amount.", "quench_ps": 13.8, "partly_crystallised": false, "strongest_bragg_peak_of_the_cations": 0.194, "barriers_ev": {"electrons": 1.006, "holes": 1.743}, "r2scan_gap_at_one_k_point_ev": 1.965, "largest_force_left_ev_angstrom": 0.063, "structure_from_learned_potential": {"lattice_angstrom": [[9.567, 5.524, 0.0], [-9.567, 5.524, 0.0], [0.0, 0.0, 47.064]], "sites_fractional": [["Ga", 0.9962, 0.5001, 0.5969], ["Ga", 0.165, 0.831, 0.5931], ["Ga", 0.9962, 0.9999, 0.5967], ["Ga", 0.1698, 0.3316, 0.5965], ["Ga", 0.3311, 0.6654, 0.5936], ["Ga", 0.3252, 0.1573, 0.5946], ["Ga", 0.501, 0.5016, 0.5987], ["Ga", 0.6682, 0.8348, 0.5957], ["Ga", 0.5008, 0.0004, 0.5955], ["Ga", 0.6669, 0.3282, 0.5966], ["Ga", 0.8376, 0.6747, 0.5955], ["Ga", 0.8313, 0.1653, 0.5951], ["N", 0.1622, 0.6615, 0.5814], ["N", 0.3336, 0.9973, 0.5809], ["N", 0.1637, 0.1653, 0.5817], ["N", 0.3359, 0.4995, 0.5826], ["N", 0.4986, 0.8323, 0.5827], ["N", 0.4978, 0.3308, 0.5854], ["N", 0.6651, 0.6648, 0.5831], ["N", 0.8319, 0.9995, 0.5806], ["N", 0.665, 0.1645, 0.5813], ["N", 0.8309, 0.5016, 0.5834], ["N", 0.0037, 0.8387, 0.581], ["N", 0.0026, 0.3361, 0.5841], ["Ga", 0.1656, 0.6655, 0.5403], ["Ga", 0.3337, 0.9998, 0.5402], ["Ga", 0.1653, 0.1659, 0.5409], ["Ga", 0.334, 0.4993, 0.5412], ["Ga", 0.5006, 0.8339, 0.541], ["Ga", 0.5, 0.3335, 0.542], ["Ga", 0.6661, 0.6664, 0.5415], ["Ga", 0.8335, 0.9999, 0.5405], ["Ga", 0.6665, 0.1661, 0.5406], ["Ga", 0.8333, 0.5005, 0.5414], ["Ga", 0.0004, 0.8349, 0.5404], ["Ga", 0.0007, 0.3338, 0.5417], ["N", 0.0, 0.5, 0.5274], ["N", 0.1667, 0.8333, 0.5274], ["N", 0.0, 0.0, 0.5274], ["N", 0.1667, 0.3333, 0.5274], ["N", 0.3333, 0.6667, 0.5274], ["N", 0.3333, 0.1667, 0.5274], ["N", 0.5, 0.5, 0.5274], ["N", 0.6667, 0.8333, 0.5274], ["N", 0.5, 0.0, 0.5274], ["N", 0.6667, 0.3333, 0.5274], ["N", 0.8333, 0.6667, 0.5274], ["N", 0.8333, 0.1667, 0.5274], ["Ga", 0.0, 0.5, 0.4858], ["Ga", 0.1667, 0.8333, 0.4858], ["Ga", 0.0, 0.0, 0.4858], ["Ga", 0.1667, 0.3333, 0.4858], ["Ga", 0.3333, 0.6667, 0.4858], ["Ga", 0.3333, 0.1667, 0.4858], ["Ga", 0.5, 0.5, 0.4858], ["Ga", 0.6667, 0.8333, 0.4858], ["Ga", 0.5, 0.0, 0.4858], ["Ga", 0.6667, 0.3333, 0.4858], ["Ga", 0.8333, 0.6667, 0.4858], ["Ga", 0.8333, 0.1667, 0.4858], ["N", 0.1667, 0.6667, 0.4722], ["N", 0.3333, 1.0, 0.4722], ["N", 0.1667, 0.1667, 0.4722], ["N", 0.3333, 0.5, 0.4722], ["N", 0.5, 0.8333, 0.4722], ["N", 0.5, 0.3333, 0.4722], ["N", 0.6667, 0.6667, 0.4722], ["N", 0.8333, 1.0, 0.4722], ["N", 0.6667, 0.1667, 0.4722], ["N", 0.8333, 0.5, 0.4722], ["N", 0.0, 0.8333, 0.4722], ["N", 1.0, 0.3333, 0.4722], ["Ga", 0.1667, 0.6667, 0.4306], ["Ga", 0.3333, 1.0, 0.4306], ["Ga", 0.1667, 0.1667, 0.4306], ["Ga", 0.3333, 0.5, 0.4306], ["Ga", 0.5, 0.8333, 0.4306], ["Ga", 0.5, 0.3333, 0.4306], ["Ga", 0.6667, 0.6667, 0.4306], ["Ga", 0.8333, 1.0, 0.4306], ["Ga", 0.6667, 0.1667, 0.4306], ["Ga", 0.8333, 0.5, 0.4306], ["Ga", 0.0, 0.8333, 0.4306], ["Ga", 1.0, 0.3333, 0.4306], ["N", 0.0, 0.5, 0.417], ["N", 0.1667, 0.8333, 0.417], ["N", 0.0, 0.0, 0.417], ["N", 0.1667, 0.3333, 0.417], ["N", 0.3333, 0.6667, 0.417], ["N", 0.3333, 0.1667, 0.417], ["N", 0.5, 0.5, 0.417], ["N", 0.6667, 0.8333, 0.417], ["N", 0.5, 0.0, 0.417], ["N", 0.6667, 0.3333, 0.417], ["N", 0.8333, 0.6667, 0.417], ["N", 0.8333, 0.1667, 0.417], ["Ga", 0.0, 0.5, 0.3754], ["Ga", 0.1667, 0.8333, 0.3754], ["Ga", 0.0, 0.0, 0.3754], ["Ga", 0.1667, 0.3333, 0.3754], ["Ga", 0.3333, 0.6667, 0.3754], ["Ga", 0.3333, 0.1667, 0.3754], ["Ga", 0.5, 0.5, 0.3754], ["Ga", 0.6667, 0.8333, 0.3754], ["Ga", 0.5, 0.0, 0.3754], ["Ga", 0.6667, 0.3333, 0.3754], ["Ga", 0.8333, 0.6667, 0.3754], ["Ga", 0.8333, 0.1667, 0.3754], ["N", 0.1667, 0.6667, 0.3618], ["N", 0.3333, 1.0, 0.3618], ["N", 0.1667, 0.1667, 0.3618], ["N", 0.3333, 0.5, 0.3618], ["N", 0.5, 0.8333, 0.3618], ["N", 0.5, 0.3333, 0.3618], ["N", 0.6667, 0.6667, 0.3618], ["N", 0.8333, 1.0, 0.3618], ["N", 0.6667, 0.1667, 0.3618], ["N", 0.8333, 0.5, 0.3618], ["N", 0.0, 0.8333, 0.3618], ["N", 1.0, 0.3333, 0.3618], ["H", 0.3333, 1.0, 0.3402], ["H", 0.1667, 0.1667, 0.3402], ["H", 0.3333, 0.5, 0.3402], ["H", 0.5, 0.8333, 0.3402], ["H", 0.6667, 0.6667, 0.3402], ["H", 0.6667, 0.1667, 0.3402], ["H", 0.8333, 0.5, 0.3402], ["H", 0.0, 0.8333, 0.3402], ["H", 1.0, 0.3333, 0.3402], ["Ga", 0.0039, 0.5039, 0.9977], ["Ga", 0.1679, 0.8323, 0.0046], ["Ga", 0.0009, 0.0033, 0.0013], ["Ga", 0.1713, 0.3353, 0.9999], ["Ga", 0.3331, 0.6667, 0.0004], ["Ga", 0.3271, 0.1599, 0.9972], ["Ga", 0.4997, 0.5016, 0.9969], ["Ga", 0.6728, 0.8336, 0.9993], ["Ga", 0.4999, 1.0, 0.998], ["Ga", 0.6644, 0.3321, 0.9977], ["Ga", 0.8322, 0.6655, 0.0067], ["Ga", 0.8281, 0.1619, 0.0002], ["N", 0.1653, 0.6635, 0.0159], ["N", 0.3352, 0.0021, 0.0144], ["N", 0.1681, 0.1671, 0.0142], ["N", 0.3368, 0.5017, 0.0135], ["N", 0.5051, 0.8348, 0.0122], ["N", 0.4953, 0.3314, 0.0108], ["N", 0.6648, 0.6635, 0.0145], ["N", 0.8341, 0.999, 0.0151], ["N", 0.6639, 0.1677, 0.0132], ["N", 0.834, 0.4982, 0.0129], ["N", 0.9982, 0.8345, 0.0143], ["N", 0.9994, 0.3331, 0.0113], ["Ga", 0.1664, 0.6651, 0.056], ["Ga", 0.3353, 0.0021, 0.0552], ["Ga", 0.168, 0.1672, 0.055], ["Ga", 0.3343, 0.5004, 0.0547], ["Ga", 0.5008, 0.8342, 0.0542], ["Ga", 0.4988, 0.333, 0.0533], ["Ga", 0.6643, 0.6661, 0.0557], ["Ga", 0.8332, 0.9997, 0.0555], ["Ga", 0.6657, 0.1665, 0.0545], ["Ga", 0.8336, 0.4976, 0.0552], ["Ga", 0.0006, 0.8349, 0.0563], ["Ga", 0.0002, 0.3334, 0.054], ["N", 0.0, 0.5, 0.0688], ["N", 0.1667, 0.8333, 0.0688], ["N", 0.0, 0.0, 0.0688], ["N", 0.1667, 0.3333, 0.0688], ["N", 0.3333, 0.6667, 0.0688], ["N", 0.3333, 0.1667, 0.0688], ["N", 0.5, 0.5, 0.0688], ["N", 0.6667, 0.8333, 0.0688], ["N", 0.5, 0.0, 0.0688], ["N", 0.6667, 0.3333, 0.0688], ["N", 0.8333, 0.6667, 0.0688], ["N", 0.8333, 0.1667, 0.0688], ["Ga", 0.0, 0.5, 0.1104], ["Ga", 0.1667, 0.8333, 0.1104], ["Ga", 0.0, 0.0, 0.1104], ["Ga", 0.1667, 0.3333, 0.1104], ["Ga", 0.3333, 0.6667, 0.1104], ["Ga", 0.3333, 0.1667, 0.1104], ["Ga", 0.5, 0.5, 0.1104], ["Ga", 0.6667, 0.8333, 0.1104], ["Ga", 0.5, 0.0, 0.1104], ["Ga", 0.6667, 0.3333, 0.1104], ["Ga", 0.8333, 0.6667, 0.1104], ["Ga", 0.8333, 0.1667, 0.1104], ["N", 0.1667, 0.6667, 0.124], ["N", 0.3333, 1.0, 0.124], ["N", 0.1667, 0.1667, 0.124], ["N", 0.3333, 0.5, 0.124], ["N", 0.5, 0.8333, 0.124], ["N", 0.5, 0.3333, 0.124], ["N", 0.6667, 0.6667, 0.124], ["N", 0.8333, 1.0, 0.124], ["N", 0.6667, 0.1667, 0.124], ["N", 0.8333, 0.5, 0.124], ["N", 0.0, 0.8333, 0.124], ["N", 1.0, 0.3333, 0.124], ["Ga", 0.1667, 0.6667, 0.1656], ["Ga", 0.3333, 1.0, 0.1656], ["Ga", 0.1667, 0.1667, 0.1656], ["Ga", 0.3333, 0.5, 0.1656], ["Ga", 0.5, 0.8333, 0.1656], ["Ga", 0.5, 0.3333, 0.1656], ["Ga", 0.6667, 0.6667, 0.1656], ["Ga", 0.8333, 1.0, 0.1656], ["Ga", 0.6667, 0.1667, 0.1656], ["Ga", 0.8333, 0.5, 0.1656], ["Ga", 0.0, 0.8333, 0.1656], ["Ga", 1.0, 0.3333, 0.1656], ["N", 0.0, 0.5, 0.1792], ["N", 0.1667, 0.8333, 0.1792], ["N", 0.0, 0.0, 0.1792], ["N", 0.1667, 0.3333, 0.1792], ["N", 0.3333, 0.6667, 0.1792], ["N", 0.3333, 0.1667, 0.1792], ["N", 0.5, 0.5, 0.1792], ["N", 0.6667, 0.8333, 0.1792], ["N", 0.5, 0.0, 0.1792], ["N", 0.6667, 0.3333, 0.1792], ["N", 0.8333, 0.6667, 0.1792], ["N", 0.8333, 0.1667, 0.1792], ["Ga", 0.0, 0.5, 0.2207], ["Ga", 0.1667, 0.8333, 0.2207], ["Ga", 0.0, 0.0, 0.2207], ["Ga", 0.1667, 0.3333, 0.2207], ["Ga", 0.3333, 0.6667, 0.2207], ["Ga", 0.3333, 0.1667, 0.2207], ["Ga", 0.5, 0.5, 0.2207], ["Ga", 0.6667, 0.8333, 0.2207], ["Ga", 0.5, 0.0, 0.2207], ["Ga", 0.6667, 0.3333, 0.2207], ["Ga", 0.8333, 0.6667, 0.2207], ["Ga", 0.8333, 0.1667, 0.2207], ["N", 0.1667, 0.6667, 0.2343], ["N", 0.3333, 1.0, 0.2343], ["N", 0.1667, 0.1667, 0.2343], ["N", 0.3333, 0.5, 0.2343], ["N", 0.5, 0.8333, 0.2343], ["N", 0.5, 0.3333, 0.2343], ["N", 0.6667, 0.6667, 0.2343], ["N", 0.8333, 1.0, 0.2343], ["N", 0.6667, 0.1667, 0.2343], ["N", 0.8333, 0.5, 0.2343], ["N", 0.0, 0.8333, 0.2343], ["N", 1.0, 0.3333, 0.2343], ["H", 0.3333, 1.0, 0.256], ["H", 0.1667, 0.1667, 0.256], ["H", 0.3333, 0.5, 0.256], ["H", 0.5, 0.8333, 0.256], ["H", 0.6667, 0.6667, 0.256], ["H", 0.6667, 0.1667, 0.256], ["H", 0.8333, 0.5, 0.256], ["H", 0.0, 0.8333, 0.256], ["H", 1.0, 0.3333, 0.256], ["O", 0.2574, 0.4547, 0.7276], ["Si", 0.8261, 0.0138, 0.6447], ["O", 0.4627, 0.2731, 0.6587], ["Si", 0.8192, 0.3671, 0.8437], ["O", 0.9212, 0.3431, 0.6836], ["O", 0.6905, 0.3616, 0.6956], ["O", 0.5642, 0.3119, 0.908], ["O", 0.9737, 0.504, 0.8374], ["O", 0.8864, 0.7521, 0.631], ["O", 0.9934, 0.1798, 0.9245], ["O", 0.227, 0.3335, 0.6342], ["O", 0.3, 0.6629, 0.963], ["O", 0.0663, 0.1108, 0.8505], ["O", 0.2782, 0.1123, 0.9584], ["Ti", 0.3025, 0.9116, 0.7111], ["O", 0.5376, 0.5543, 0.9593], ["O", 0.2073, 0.3625, 0.8257], ["Ti", 0.259, 0.2236, 0.6579], ["O", 0.9918, 0.7125, 0.6804], ["Si", 0.5653, 0.9315, 0.7492], ["O", 0.732, 0.8241, 0.9627], ["O", 0.0176, 0.3657, 0.7783], ["O", 0.4013, 0.1228, 0.8551], ["O", 0.6644, 0.637, 0.8467], ["O", 0.2388, 0.2203, 0.9023], ["Ti", 0.8059, 0.2197, 0.7859], ["Ti", 0.071, 0.3938, 0.707], ["O", 0.0783, 0.3368, 0.8817], ["O", 0.0897, 0.1421, 0.7894], ["Ti", 0.6959, 0.4235, 0.7316], ["O", 0.1855, 0.809, 0.6319], ["O", 0.6768, 0.0747, 0.765], ["Si", 0.4385, 0.7883, 0.8057], ["O", 0.8208, 0.3485, 0.9151], ["O", 0.1661, 0.8263, 0.8284], ["O", 0.4749, 0.0102, 0.6342], ["Ti", 0.6774, 0.8302, 0.6942], ["O", 0.8358, 0.8615, 0.8156], ["O", 0.7495, 0.2932, 0.8128], ["Ti", 0.5771, 0.4501, 0.8476], ["O", 0.0259, 0.5429, 0.9593], ["O", 0.2589, 0.087, 0.6318], ["O", 0.4621, 0.9957, 0.96], ["O", 0.5433, 0.2978, 0.7539], ["O", 0.8263, 0.1511, 0.6334], ["O", 0.7442, 0.5286, 0.6579], ["Ti", 0.963, 0.0488, 0.8183], ["Si", 0.0786, 0.1152, 0.7151], ["Si", 0.9845, 0.4804, 0.7614], ["O", 0.137, 0.821, 0.7299], ["O", 0.7913, 0.998, 0.679], ["Si", 0.8566, 0.6942, 0.6621], ["O", 0.4033, 0.3628, 0.8641], ["O", 0.828, 0.2516, 0.8632], ["O", 0.556, 0.7539, 0.8164], ["O", 0.4551, 0.9265, 0.8214], ["O", 0.0089, 0.0318, 0.9622], ["O", 0.8334, 0.6129, 0.734], ["Ti", 0.358, 0.3778, 0.7296], ["O", 0.5029, 0.6977, 0.6809], ["Ti", 0.4418, 0.2765, 0.7847], ["O", 0.4618, 0.8148, 0.7717], ["Ti", 0.8847, 0.2416, 0.899], ["Ti", 0.6644, 0.6737, 0.9347], ["O", 0.9719, 0.0259, 0.6341], ["Ti", 0.9648, 0.7736, 0.7174], ["O", 0.993, 0.5229, 0.6378], ["O", 0.8609, 0.1291, 0.81], ["O", 0.3135, 0.044, 0.6878], ["O", 0.5067, 0.531, 0.6388], ["O", 0.78, 0.0953, 0.964], ["O", 0.0133, 0.2156, 0.7219], ["Ti", 0.1098, 0.6501, 0.8172], ["Ti", 0.1863, 0.2837, 0.8661], ["O", 0.6761, 0.3439, 0.9598], ["Ti", 0.4005, 0.205, 0.8904], ["Si", 0.7132, 0.8793, 0.8948], ["Ti", 0.1717, 0.3294, 0.7903], ["O", 0.1611, 0.8148, 0.9663], ["O", 0.7893, 0.7486, 0.687], ["Ti", 0.3379, 0.9951, 0.8279], ["O", 0.36, 0.3971, 0.683], ["O", 0.8335, 0.8696, 0.9133], ["Si", 0.173, 0.6804, 0.9506], ["O", 0.3454, 0.3705, 0.7723], ["O", 0.7187, 0.8899, 0.8605], ["O", 0.6437, 0.8681, 0.7297], ["O", 0.5493, 0.397, 0.811], ["O", 0.691, 0.8675, 0.6337], ["O", 0.2793, 0.6591, 0.8112], ["O", 0.1129, 0.1365, 0.681], ["Ti", 0.3093, 0.9542, 0.9406], ["O", 0.8162, 0.3759, 0.757], ["O", 0.0343, 0.6151, 0.7814], ["Ti", 0.5588, 0.4296, 0.6755], ["Ti", 0.3206, 0.9718, 0.6515], ["O", 0.3476, 0.0966, 0.7965], ["Ti", 0.1684, 0.6517, 0.6553], ["Ti", 0.3757, 0.5521, 0.6606], ["O", 0.2871, 0.808, 0.679], ["Ti", 0.8182, 0.3938, 0.6616], ["O", 0.983, 0.9502, 0.7227], ["O", 0.7144, 0.4135, 0.8572], ["O", 0.0526, 0.5152, 0.7303], ["Ti", 0.161, 0.1848, 0.9405], ["O", 0.7118, 0.3045, 0.6332], ["O", 0.4669, 0.9632, 0.7285], ["Si", 0.7073, 0.3964, 0.9276], ["O", 0.7451, 0.0361, 0.9057], ["O", 0.3057, 0.6421, 0.6333], ["O", 0.7448, 0.5615, 0.9256], ["O", 0.2294, 0.7723, 0.9219], ["Si", 0.6928, 0.7838, 0.8344], ["O", 0.1924, 0.5213, 0.6775], ["O", 0.3356, 0.0407, 0.907], ["O", 0.2151, 0.3302, 0.9621], ["Ti", 0.8506, 0.0145, 0.942], ["O", 0.5815, 0.7325, 0.9066], ["O", 0.5545, 0.4686, 0.7164], ["O", 0.2369, 0.189, 0.7288]]}, "structure_after_r2scan": {"lattice_angstrom": [[9.567, 5.524, 0.0], [-9.567, 5.524, 0.0], [0.0, 0.0, 47.064]], "sites_fractional": [["Ga", 0.9965, 0.5009, 0.5973], ["Ga", 0.1657, 0.8317, 0.5935], ["Ga", 0.9971, 0.001, 0.5969], ["Ga", 0.1707, 0.3326, 0.5966], ["Ga", 0.3317, 0.6657, 0.5936], ["Ga", 0.3257, 0.1579, 0.5949], ["Ga", 0.5019, 0.5024, 0.5988], ["Ga", 0.6691, 0.8362, 0.5964], ["Ga", 0.5013, 0.0012, 0.5961], ["Ga", 0.6678, 0.3294, 0.5968], ["Ga", 0.8378, 0.6757, 0.5957], ["Ga", 0.8326, 0.1667, 0.5952], ["N", 0.1628, 0.6623, 0.5816], ["N", 0.3343, 0.998, 0.5812], ["N", 0.1646, 0.1662, 0.5819], ["N", 0.3369, 0.5003, 0.5826], ["N", 0.4996, 0.8335, 0.583], ["N", 0.4983, 0.3313, 0.5855], ["N", 0.6659, 0.6665, 0.5833], ["N", 0.8326, 0.0005, 0.5808], ["N", 0.6657, 0.1654, 0.5816], ["N", 0.8317, 0.5027, 0.5836], ["N", 0.0044, 0.8395, 0.5814], ["N", 0.0036, 0.3374, 0.5841], ["Ga", 0.1656, 0.6656, 0.5404], ["Ga", 0.3339, 0.9999, 0.5404], ["Ga", 0.1654, 0.1661, 0.5409], ["Ga", 0.3341, 0.4994, 0.5411], ["Ga", 0.5009, 0.8342, 0.5412], ["Ga", 0.5, 0.3336, 0.5421], ["Ga", 0.6662, 0.6667, 0.5416], ["Ga", 0.8335, 1.0, 0.5406], ["Ga", 0.6664, 0.1661, 0.5407], ["Ga", 0.8334, 0.5007, 0.5415], ["Ga", 0.0006, 0.8351, 0.5406], ["Ga", 0.0009, 0.3341, 0.5417], ["N", 0.0, 0.5, 0.5274], ["N", 0.1667, 0.8333, 0.5274], ["N", 0.0, 0.0, 0.5274], ["N", 0.1667, 0.3333, 0.5274], ["N", 0.3333, 0.6667, 0.5274], ["N", 0.3333, 0.1667, 0.5274], ["N", 0.5, 0.5, 0.5274], ["N", 0.6667, 0.8333, 0.5274], ["N", 0.5, 0.0, 0.5274], ["N", 0.6667, 0.3333, 0.5274], ["N", 0.8333, 0.6667, 0.5274], ["N", 0.8333, 0.1667, 0.5274], ["Ga", 0.0, 0.5, 0.4858], ["Ga", 0.1667, 0.8333, 0.4858], ["Ga", 0.0, 0.0, 0.4858], ["Ga", 0.1667, 0.3333, 0.4858], ["Ga", 0.3333, 0.6667, 0.4858], ["Ga", 0.3333, 0.1667, 0.4858], ["Ga", 0.5, 0.5, 0.4858], ["Ga", 0.6667, 0.8333, 0.4858], ["Ga", 0.5, 0.0, 0.4858], ["Ga", 0.6667, 0.3333, 0.4858], ["Ga", 0.8333, 0.6667, 0.4858], ["Ga", 0.8333, 0.1667, 0.4858], ["N", 0.1667, 0.6667, 0.4722], ["N", 0.3333, 1.0, 0.4722], ["N", 0.1667, 0.1667, 0.4722], ["N", 0.3333, 0.5, 0.4722], ["N", 0.5, 0.8333, 0.4722], ["N", 0.5, 0.3333, 0.4722], ["N", 0.6667, 0.6667, 0.4722], ["N", 0.8333, 1.0, 0.4722], ["N", 0.6667, 0.1667, 0.4722], ["N", 0.8333, 0.5, 0.4722], ["N", 0.0, 0.8333, 0.4722], ["N", 1.0, 0.3333, 0.4722], ["Ga", 0.1667, 0.6667, 0.4306], ["Ga", 0.3333, 1.0, 0.4306], ["Ga", 0.1667, 0.1667, 0.4306], ["Ga", 0.3333, 0.5, 0.4306], ["Ga", 0.5, 0.8333, 0.4306], ["Ga", 0.5, 0.3333, 0.4306], ["Ga", 0.6667, 0.6667, 0.4306], ["Ga", 0.8333, 1.0, 0.4306], ["Ga", 0.6667, 0.1667, 0.4306], ["Ga", 0.8333, 0.5, 0.4306], ["Ga", 0.0, 0.8333, 0.4306], ["Ga", 1.0, 0.3333, 0.4306], ["N", 0.0, 0.5, 0.417], ["N", 0.1667, 0.8333, 0.417], ["N", 0.0, 0.0, 0.417], ["N", 0.1667, 0.3333, 0.417], ["N", 0.3333, 0.6667, 0.417], ["N", 0.3333, 0.1667, 0.417], ["N", 0.5, 0.5, 0.417], ["N", 0.6667, 0.8333, 0.417], ["N", 0.5, 0.0, 0.417], ["N", 0.6667, 0.3333, 0.417], ["N", 0.8333, 0.6667, 0.417], ["N", 0.8333, 0.1667, 0.417], ["Ga", 0.0, 0.5, 0.3754], ["Ga", 0.1667, 0.8333, 0.3754], ["Ga", 0.0, 0.0, 0.3754], ["Ga", 0.1667, 0.3333, 0.3754], ["Ga", 0.3333, 0.6667, 0.3754], ["Ga", 0.3333, 0.1667, 0.3754], ["Ga", 0.5, 0.5, 0.3754], ["Ga", 0.6667, 0.8333, 0.3754], ["Ga", 0.5, 0.0, 0.3754], ["Ga", 0.6667, 0.3333, 0.3754], ["Ga", 0.8333, 0.6667, 0.3754], ["Ga", 0.8333, 0.1667, 0.3754], ["N", 0.1667, 0.6667, 0.3618], ["N", 0.3333, 1.0, 0.3618], ["N", 0.1667, 0.1667, 0.3618], ["N", 0.3333, 0.5, 0.3618], ["N", 0.5, 0.8333, 0.3618], ["N", 0.5, 0.3333, 0.3618], ["N", 0.6667, 0.6667, 0.3618], ["N", 0.8333, 1.0, 0.3618], ["N", 0.6667, 0.1667, 0.3618], ["N", 0.8333, 0.5, 0.3618], ["N", 0.0, 0.8333, 0.3618], ["N", 1.0, 0.3333, 0.3618], ["H", 0.3333, 1.0, 0.3402], ["H", 0.1667, 0.1667, 0.3402], ["H", 0.3333, 0.5, 0.3402], ["H", 0.5, 0.8333, 0.3402], ["H", 0.6667, 0.6667, 0.3402], ["H", 0.6667, 0.1667, 0.3402], ["H", 0.8333, 0.5, 0.3402], ["H", 0.0, 0.8333, 0.3402], ["H", 1.0, 0.3333, 0.3402], ["Ga", 0.0035, 0.5036, 0.9979], ["Ga", 0.1679, 0.8324, 0.0047], ["Ga", 0.0005, 0.0035, 0.0014], ["Ga", 0.1706, 0.3348, 0.0003], ["Ga", 0.333, 0.6664, 0.0008], ["Ga", 0.3266, 0.1596, 0.9976], ["Ga", 0.4991, 0.5014, 0.9976], ["Ga", 0.6724, 0.8329, 0.9997], ["Ga", 0.4993, 0.0, 0.9977], ["Ga", 0.6641, 0.3324, 0.9981], ["Ga", 0.8323, 0.666, 0.0064], ["Ga", 0.8274, 0.1611, 0.0004], ["N", 0.1652, 0.6637, 0.0159], ["N", 0.3352, 0.0017, 0.0144], ["N", 0.1677, 0.167, 0.0144], ["N", 0.336, 0.5012, 0.0137], ["N", 0.5048, 0.8352, 0.0121], ["N", 0.4951, 0.3312, 0.0111], ["N", 0.6647, 0.6632, 0.0146], ["N", 0.834, 0.9986, 0.0152], ["N", 0.6633, 0.1673, 0.0131], ["N", 0.834, 0.4986, 0.0129], ["N", 0.9985, 0.8348, 0.0143], ["N", 0.9988, 0.3328, 0.0115], ["Ga", 0.1664, 0.6652, 0.056], ["Ga", 0.3354, 0.0021, 0.0552], ["Ga", 0.1678, 0.1671, 0.0552], ["Ga", 0.3341, 0.5003, 0.0548], ["Ga", 0.5008, 0.8344, 0.0542], ["Ga", 0.4986, 0.3329, 0.0535], ["Ga", 0.6644, 0.6661, 0.0558], ["Ga", 0.8332, 0.9998, 0.0556], ["Ga", 0.6654, 0.1663, 0.0544], ["Ga", 0.8336, 0.4978, 0.0551], ["Ga", 0.0005, 0.835, 0.0562], ["Ga", 0.0, 0.3333, 0.0541], ["N", 0.0, 0.5, 0.0688], ["N", 0.1667, 0.8333, 0.0688], ["N", 0.0, 0.0, 0.0688], ["N", 0.1667, 0.3333, 0.0688], ["N", 0.3333, 0.6667, 0.0688], ["N", 0.3333, 0.1667, 0.0688], ["N", 0.5, 0.5, 0.0688], ["N", 0.6667, 0.8333, 0.0688], ["N", 0.5, 0.0, 0.0688], ["N", 0.6667, 0.3333, 0.0688], ["N", 0.8333, 0.6667, 0.0688], ["N", 0.8333, 0.1667, 0.0688], ["Ga", 0.0, 0.5, 0.1104], ["Ga", 0.1667, 0.8333, 0.1104], ["Ga", 0.0, 0.0, 0.1104], ["Ga", 0.1667, 0.3333, 0.1104], ["Ga", 0.3333, 0.6667, 0.1104], ["Ga", 0.3333, 0.1667, 0.1104], ["Ga", 0.5, 0.5, 0.1104], ["Ga", 0.6667, 0.8333, 0.1104], ["Ga", 0.5, 0.0, 0.1104], ["Ga", 0.6667, 0.3333, 0.1104], ["Ga", 0.8333, 0.6667, 0.1104], ["Ga", 0.8333, 0.1667, 0.1104], ["N", 0.1667, 0.6667, 0.124], ["N", 0.3333, 1.0, 0.124], ["N", 0.1667, 0.1667, 0.124], ["N", 0.3333, 0.5, 0.124], ["N", 0.5, 0.8333, 0.124], ["N", 0.5, 0.3333, 0.124], ["N", 0.6667, 0.6667, 0.124], ["N", 0.8333, 1.0, 0.124], ["N", 0.6667, 0.1667, 0.124], ["N", 0.8333, 0.5, 0.124], ["N", 0.0, 0.8333, 0.124], ["N", 1.0, 0.3333, 0.124], ["Ga", 0.1667, 0.6667, 0.1656], ["Ga", 0.3333, 1.0, 0.1656], ["Ga", 0.1667, 0.1667, 0.1656], ["Ga", 0.3333, 0.5, 0.1656], ["Ga", 0.5, 0.8333, 0.1656], ["Ga", 0.5, 0.3333, 0.1656], ["Ga", 0.6667, 0.6667, 0.1656], ["Ga", 0.8333, 1.0, 0.1656], ["Ga", 0.6667, 0.1667, 0.1656], ["Ga", 0.8333, 0.5, 0.1656], ["Ga", 0.0, 0.8333, 0.1656], ["Ga", 1.0, 0.3333, 0.1656], ["N", 0.0, 0.5, 0.1792], ["N", 0.1667, 0.8333, 0.1792], ["N", 0.0, 0.0, 0.1792], ["N", 0.1667, 0.3333, 0.1792], ["N", 0.3333, 0.6667, 0.1792], ["N", 0.3333, 0.1667, 0.1792], ["N", 0.5, 0.5, 0.1792], ["N", 0.6667, 0.8333, 0.1792], ["N", 0.5, 0.0, 0.1792], ["N", 0.6667, 0.3333, 0.1792], ["N", 0.8333, 0.6667, 0.1792], ["N", 0.8333, 0.1667, 0.1792], ["Ga", 0.0, 0.5, 0.2207], ["Ga", 0.1667, 0.8333, 0.2207], ["Ga", 0.0, 0.0, 0.2207], ["Ga", 0.1667, 0.3333, 0.2207], ["Ga", 0.3333, 0.6667, 0.2207], ["Ga", 0.3333, 0.1667, 0.2207], ["Ga", 0.5, 0.5, 0.2207], ["Ga", 0.6667, 0.8333, 0.2207], ["Ga", 0.5, 0.0, 0.2207], ["Ga", 0.6667, 0.3333, 0.2207], ["Ga", 0.8333, 0.6667, 0.2207], ["Ga", 0.8333, 0.1667, 0.2207], ["N", 0.1667, 0.6667, 0.2343], ["N", 0.3333, 1.0, 0.2343], ["N", 0.1667, 0.1667, 0.2343], ["N", 0.3333, 0.5, 0.2343], ["N", 0.5, 0.8333, 0.2343], ["N", 0.5, 0.3333, 0.2343], ["N", 0.6667, 0.6667, 0.2343], ["N", 0.8333, 1.0, 0.2343], ["N", 0.6667, 0.1667, 0.2343], ["N", 0.8333, 0.5, 0.2343], ["N", 0.0, 0.8333, 0.2343], ["N", 1.0, 0.3333, 0.2343], ["H", 0.3333, 1.0, 0.256], ["H", 0.1667, 0.1667, 0.256], ["H", 0.3333, 0.5, 0.256], ["H", 0.5, 0.8333, 0.256], ["H", 0.6667, 0.6667, 0.256], ["H", 0.6667, 0.1667, 0.256], ["H", 0.8333, 0.5, 0.256], ["H", 0.0, 0.8333, 0.256], ["H", 1.0, 0.3333, 0.256], ["O", 0.2606, 0.4561, 0.7279], ["Si", 0.8292, 0.019, 0.645], ["O", 0.4592, 0.2699, 0.6604], ["Si", 0.8178, 0.3664, 0.8443], ["O", 0.9253, 0.3471, 0.684], ["O", 0.6917, 0.3598, 0.6966], ["O", 0.5571, 0.3025, 0.9088], ["O", 0.9719, 0.5036, 0.8382], ["O", 0.8823, 0.7516, 0.6313], ["O", 0.9895, 0.175, 0.9245], ["O", 0.2278, 0.3383, 0.6344], ["O", 0.3008, 0.6626, 0.9634], ["O", 0.0552, 0.1111, 0.8536], ["O", 0.2758, 0.1121, 0.9591], ["Ti", 0.3007, 0.9049, 0.7115], ["O", 0.5325, 0.5522, 0.9599], ["O", 0.2018, 0.3625, 0.8276], ["Ti", 0.2597, 0.2271, 0.6581], ["O", 0.9937, 0.7215, 0.6811], ["Si", 0.5659, 0.9264, 0.7493], ["O", 0.73, 0.8212, 0.9631], ["O", 0.0126, 0.3628, 0.7793], ["O", 0.4009, 0.1165, 0.8555], ["O", 0.6652, 0.6393, 0.8499], ["O", 0.2376, 0.2252, 0.9029], ["Ti", 0.8019, 0.2171, 0.7866], ["Ti", 0.0745, 0.3961, 0.7076], ["O", 0.0752, 0.3415, 0.8836], ["O", 0.089, 0.1387, 0.7923], ["Ti", 0.6967, 0.4273, 0.7319], ["O", 0.1841, 0.8097, 0.6324], ["O", 0.6754, 0.0696, 0.7655], ["Si", 0.4366, 0.7828, 0.8057], ["O", 0.8174, 0.3489, 0.9157], ["O", 0.1674, 0.8278, 0.8281], ["O", 0.4741, 0.0081, 0.6349], ["Ti", 0.6762, 0.8345, 0.6929], ["O", 0.8301, 0.8615, 0.8174], ["O", 0.7466, 0.2924, 0.8135], ["Ti", 0.5776, 0.4519, 0.8488], ["O", 0.0264, 0.5422, 0.9595], ["O", 0.2617, 0.0901, 0.6323], ["O", 0.4588, 0.9965, 0.9598], ["O", 0.5404, 0.309, 0.7545], ["O", 0.8289, 0.1561, 0.6336], ["O", 0.7481, 0.5309, 0.6599], ["Ti", 0.9581, 0.0486, 0.8207], ["Si", 0.0814, 0.1189, 0.7157], ["Si", 0.9815, 0.4779, 0.7621], ["O", 0.1362, 0.8196, 0.7308], ["O", 0.797, 0.0051, 0.6794], ["Si", 0.8568, 0.6979, 0.6629], ["O", 0.4021, 0.3583, 0.8644], ["O", 0.826, 0.25, 0.8638], ["O", 0.5478, 0.7428, 0.8181], ["O", 0.4566, 0.9249, 0.8202], ["O", 0.0066, 0.0283, 0.9622], ["O", 0.8324, 0.6153, 0.7344], ["Ti", 0.362, 0.381, 0.7315], ["O", 0.5003, 0.6985, 0.6802], ["Ti", 0.4428, 0.2834, 0.7862], ["O", 0.4672, 0.8063, 0.7718], ["Ti", 0.8803, 0.2404, 0.8999], ["Ti", 0.6569, 0.671, 0.9351], ["O", 0.9742, 0.0293, 0.6343], ["Ti", 0.9659, 0.7779, 0.7182], ["O", 0.9925, 0.5228, 0.6382], ["O", 0.8604, 0.1324, 0.8113], ["O", 0.3144, 0.0395, 0.6887], ["O", 0.5085, 0.5282, 0.6389], ["O", 0.7788, 0.0933, 0.9644], ["O", 0.0156, 0.2187, 0.7227], ["Ti", 0.1081, 0.6499, 0.8176], ["Ti", 0.1806, 0.2857, 0.8679], ["O", 0.6735, 0.3454, 0.9602], ["Ti", 0.3948, 0.2011, 0.8902], ["Si", 0.7024, 0.8784, 0.8957], ["Ti", 0.1655, 0.3254, 0.7923], ["O", 0.1611, 0.8138, 0.9663], ["O", 0.7876, 0.7527, 0.6871], ["Ti", 0.3403, 0.994, 0.8273], ["O", 0.3589, 0.3985, 0.6831], ["O", 0.8247, 0.8674, 0.9132], ["Si", 0.1739, 0.6791, 0.9509], ["O", 0.3391, 0.3699, 0.774], ["O", 0.7067, 0.8888, 0.8615], ["O", 0.6454, 0.867, 0.729], ["O", 0.5541, 0.407, 0.8117], ["O", 0.6924, 0.8722, 0.6344], ["O", 0.2758, 0.6562, 0.8109], ["O", 0.1153, 0.1375, 0.6816], ["Ti", 0.305, 0.9517, 0.9402], ["O", 0.8133, 0.3755, 0.7574], ["O", 0.0296, 0.6128, 0.7821], ["Ti", 0.5575, 0.4306, 0.6756], ["Ti", 0.3196, 0.972, 0.652], ["O", 0.3516, 0.1025, 0.797], ["Ti", 0.1694, 0.6508, 0.6551], ["Ti", 0.3746, 0.5507, 0.6605], ["O", 0.2854, 0.8036, 0.6793], ["Ti", 0.8169, 0.3927, 0.6624], ["O", 0.9859, 0.9547, 0.7235], ["O", 0.712, 0.4107, 0.8583], ["O", 0.0536, 0.5144, 0.7313], ["Ti", 0.1593, 0.1825, 0.9409], ["O", 0.7074, 0.3077, 0.6339], ["O", 0.4644, 0.9563, 0.7292], ["Si", 0.7015, 0.394, 0.9278], ["O", 0.7379, 0.0356, 0.9068], ["O", 0.3058, 0.6417, 0.6331], ["O", 0.7359, 0.5576, 0.925], ["O", 0.2299, 0.7702, 0.9221], ["Si", 0.687, 0.7815, 0.836], ["O", 0.1939, 0.5225, 0.6775], ["O", 0.3133, 0.0346, 0.9068], ["O", 0.2087, 0.3272, 0.9623], ["Ti", 0.8478, 0.0114, 0.9422], ["O", 0.5715, 0.7332, 0.9082], ["O", 0.5556, 0.4719, 0.7158], ["O", 0.2394, 0.1933, 0.7295]]}, "definitions": "The barrier for holes is the channel's valence edge less the insulator's, and that for electrons is the insulator's conduction edge less the channel's. By our own rule, the glass's valence edge passes over one filled level for every 20 anions, which in oxides usually puts it 0.2 to 0.7 eV under the highest, and with nitrogen can put it further. Its conduction edge passes over up to as many empty levels that are spread over fewer than ten atoms.", "run_times": ["r²SCAN and HSE06 on the channel's crystal (4 atoms): 11 s on 16 vCPUs (Intel Xeon).", "melt, quench and vibrations of the glass with PET-MAD, 6 runs (108 atoms): 1,566 to 6,342 s each on 4 vCPUs (AMD EPYC, Intel Xeon).", "r²SCAN relaxation of the glass in the DFT code, 6 runs (108 atoms): 240 to 844 s each on 16 vCPUs (AMD EPYC, Intel Xeon).", "levels of the glass in the DFT code, once with HSE06 and twice with dielectric-dependent PBE0, 6 runs (108 atoms): 323 to 597 s each on 16 vCPUs (AMD EPYC, Intel Xeon).", "melt and quench of the insulator on the channel with PET-MAD, 10 runs (288 atoms): 928 to 2,780 s each on 16 vCPUs (AMD EPYC, Intel Xeon).", "r²SCAN relaxation of the stack in the DFT code, 10 runs (378 atoms): 370 to 605 s each on 16 vCPUs (AMD EPYC, Intel Xeon)."]}